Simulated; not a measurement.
{"formula": "Ca2AlNbO6", "space_group": "P2_1/c", "property": "the electronic and static permittivities, Born charges and optical vibrations at Γ", "method": {"name": "the dielectric response, starting from the crystal as relaxed in revPBE+D3", "program": "our DFT code", "run_in": "revPBE+D3", "as_run": ["Our DFT code calculated the response to a field and the vibrations at Γ by perturbation theory in revPBE+D3, for the relaxed crystal."], "by_quantity": ["birefringence: revPBE+D3, of the electrons alone, at long wavelengths; in size", "refractive index: revPBE+D3, of the electrons alone, at long wavelengths"], "in_general": "Perturbation theory gives the electronic permittivity and, except in most magnets, the Born charges. Where it can't take the ground state's functional, another stands in. Harmonic vibrations give the ions' part. Against measurements, r²SCAN's electronic permittivity was typically 5% off (HSE06's 2%), at worst 31% high or 66% low, and the top frequency 3%. Across 120 crystals, r²SCAN's static permittivity was typically 4% off below 20, and 21% above. Our DFT code gives the electrons' response and force constants. A repeat uses VASP. Our own scripts take slopes where runs give only forces or Berry phases, impose symmetry and sum rules, find the modes, and apply Gonze and Lee's formulas."}, "notes": ["Our DFT code calculated the response to a field and the vibrations at Γ by perturbation theory in revPBE+D3, for the relaxed crystal."], "values": {"electronic_permittivity": 4.56, "static_permittivity": 24.0, "refractive_index": 2.135, "birefringence": 0.019, "lowest_optical_vibration_at_Γ_in_cm⁻¹": 123, "highest_vibration_at_Γ_without_the_longitudinal_shift_in_cm⁻¹": 815, "highest_vibration_at_Γ_with_the_longitudinal_shift_in_cm⁻¹": 815}, "structure": {"cell": {"a": 5.36, "b": 5.431, "c": 9.303, "beta": 125.06}, "sites": [["Ca", "4e", 0.2412, 0.0378, 0.7489], ["Al", "2a", 0, 0, 0], ["Nb", "2d", 0.5, 0, 0.5], ["O", "4e", 0.167, 0.2156, 0.4614], ["O", "4e", 0.2453, 0.707, 0.4607], ["O", "4e", 0.3199, 0.0168, 0.245]], "relaxed_in": "revPBE+D3", "starting_structure": "a calculated one from the Open Quantum Materials Database"}, "notes_on_the_results": {"notes": ["Electronic permittivity ε∞, with the ions held: 4.56 along b, and from 4.52 to 4.60 in the plane of a and c, with a mean of 4.56. Well below the gap and above the vibrations, the mean gives a refractive index of 2.135, and the birefringence is 0.019.", "Born charges in e, as means over directions: Ca +2.49, Al +3.99, Nb +6.21, O1 −2.52 (principal values −3.83, −1.87 and −1.86), O2 −2.54 (principal values −3.94, −1.87 and −1.82), O3 −2.53 (principal values −3.87, −1.96 and −1.76).", "Static permittivity, with the ions free and the cell held: 24.5 along b, and from 22.8 to 24.7 in the plane of a and c, with a mean of 24.0. Of the 19.5 that the ions add to the mean, 2.38 comes from the vibration at 291 cm⁻¹ (kinetic energy 53% O and 37% Nb), 1.90 from that at 281 cm⁻¹ (71% O and 16% Nb) and 1.77 from that at 175 cm⁻¹ (48% O, 37% Ca and 10% Al). The lowest vibration that adds 0.1 or more is at 127 cm⁻¹ (48% Nb and 44% Ca), and adds 0.12. The polar vibrations' mean frequency, weighted by what each adds and taken over inverse squares, is 250 cm⁻¹.", "Optical vibrations at Γ, without the longitudinal shift, run from 123 to 815 cm⁻¹, and number 57. The lowest one's kinetic energy is 48% Nb, 34% Ca and 16% O, and the highest one's 100% O. With the field that a long polar wave brings, the polar vibrations reach 783 cm⁻¹ at most, so the highest frequency is still the 815 of one that isn't polar."]}, "run_times": {"this_calculation": ["Our DFT code, revPBE+D3 DFPT Γ-point phonons, permittivity and Born charges with their ground state (20 atoms, 36 k-points, 144-point k-mesh for the field's response in a reduced basis): 4.6 min on 16 vCPUs (AMD EPYC)."]}}